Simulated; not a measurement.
{"formula": "Ni2RhCu2", "space_group": "C2/m", "property": "plasma frequency and Fermi velocity", "method": {"name": "r²SCAN", "program": "The DFT code and BoltzTraP2 26.3.1", "known_error": "In our tests on 28 metals, its plasma frequencies missed the measured ones by 13% in the median and were mostly too high, most of all in the magnets Fe and FeSn, at 1.7 and 2.6 times the measured."}, "notes": ["BoltzTraP2 interpolated the bands from 2528 irreducible k-points. The sums over the Fermi surface are at 300 K, without spin–orbit coupling. The plasma frequency is Drude's, unscreened. All electrons are taken to have one mean free path λ, which isn't calculated. Correlations that make electrons heavier are left out.", "These are the figures of the magnetic order that is given, and can change much with that order.", "The remaining notes are on the crystal's structure and ground state.", "r²SCAN can give a metal moments that are too large, or that the real one lacks, and can choose the wrong order."], "values": {"plasma_frequency_eV": 4.63, "rms_fermi_velocity_1e5_m_per_s": 3.14, "resistivity_times_mean_free_path_1e-16_ohm_m2": 9.34, "lowest_plasma_frequency_eV": 4.13, "highest_plasma_frequency_eV": 5.11, "resistivity_times_mean_free_path_along_best_axis_1e-16_ohm_m2": 8.26, "resistivity_times_mean_free_path_along_worst_axis_1e-16_ohm_m2": 11.7, "spin_polarisation_of_current_percent": 34}, "structure": {"cell": {"a": 8.069, "b": 3.573, "c": 5.717, "beta": 135.07}, "sites": [["Ni", "4i", 0.397, 0, 0.1986], ["Rh", "2a", 0, 0, 0], ["Cu", "4i", 0.1952, 0, 0.5967]], "relaxed_in": "r²SCAN", "starting_structure": "a calculated one from the Alexandria database"}, "ground_state": {"method": "r²SCAN", "program": "dft", "energy_above_hull_meV_per_atom": 62, "magnetic_order": "ferromagnetic"}, "notes_on_the_results": {"notes": ["The plasma frequency is 5.11 eV at 15° from the normal to the ab plane, 4.59 along b and 4.13 at 15° from a, with a root mean square of 4.63.", "The resistivity times λ is 8.26 × 10⁻¹⁶ Ω m² at 19° from the normal to the ab plane, 8.73 along b and 11.7 at 19° from a, with a harmonic mean of 9.34.", "The mean plasma frequency is 3.78 eV for the majority spin and 2.67 eV for the minority spin, which add in squares. In these sums the two spins have 0.16 and 0.81 states per eV and atom, with root-mean-square velocities of 6.32 and 1.98 × 10⁵ m/s. With one relaxation time, the current's spin polarisation is 34%, in favour of the majority spin."]}, "run_times": {"this_property": ["r²SCAN single point with band energies, 9 runs (5 atoms, 1,620 k-points, spin-polarised): from 18 s to 26 s (both of those: bands at 320 k-points) on 16 vCPUs (AMD EPYC), summing to 3.4 min.", "BoltzTraP2, band interpolation and Boltzmann transport, 3 runs (5 atoms, 11 bands): from 23 s (328 irreducible k-points) to 53 s (2,528 irreducible k-points) on 4 vCPUs (AMD EPYC), summing to 1.7 min.", "Together these used 60 vCPU-minutes."]}}